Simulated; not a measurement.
{"formula": "SbSiTe3", "space_group": "R-3", "property": "doping limits", "method": {"name": "r²SCAN+rVV10 supercells of the charged native defects, at one k-point, corrected for their size, and set against HSE06's band edges", "program": "VASP 6.6.1, with our DFT code for the band edges and the permittivity, and pydefect 0.10.1 for the correction", "known_error": "Where two crystals' limits differed by 0.75 eV or more, the one with the lower value had reached the higher measured carrier density in 26 of 26 p-type pairs, mostly against three oxides, and 36 of 47 n-type ones, and in wide gaps the limits can be too hopeful by 0.7 eV or more."}, "notes": ["The limits are from vacancies of Sb, Si and Te; the vacancy of a whole Si₂Te₆ group; interstitial Sb, Si and Te; the antisites Sb on Si, Sb on Te, Si on Sb, Si on Te, Te on Sb and Te on Si. Net charges are in brackets, with any spin. The elements' usual charges are no guide here, so each is taken with its electrons paired at growing charges of both signs, up to one that is too great for it, and beyond 4 only as far as its ions' full charges lead. Unpaired electrons are tried where one of those states has a level for them. A listed state needn't be the defect's stable one anywhere in the gap, and at a high charge may include carriers that the host traps beside it. A defect that rebuilds its bonds in a way that wasn't calculated may cost less, which would make a limit too hopeful. No group was calculated as an interstitial. The supercell has 50 atoms, and its images lie 11.0 Å apart. There, at one mean-value k-point, away from Γ, VASP relaxed 185 defect structures with PBEsol, and then, with r²SCAN+rVV10, each defect's best at each charge that it held. A relaxation stops, often at its first step in the second functional, once it is predicted to gain under 4 meV more in the first or 8 meV in the second, and that gain is counted. One that runs out of steps may have up to 50 meV left. The size correction (after Kumagai and Oba) uses a static permittivity of 11 to 45 by axis.", "A limit is the Fermi level at which the first of these native defects costs nothing, and says nothing of whether a dopant dissolves or is shallow.", "The remaining notes are on the crystal's structure and ground state.", "Without spin–orbit coupling, a narrow gap in r²SCAN+rVV10 of a compound of Sb, Te, Hg or Tl can be too wide as well as too narrow.", "With spin–orbit coupling a gap in r²SCAN+rVV10 is usually too narrow, so it needn't be nearer the real one than the gap without."], "values": {"host_band_gap_eV": 0.92, "p_type_limit_above_valence_band_eV": -0.52, "n_type_limit_below_conduction_band_eV": null, "growth_for_these_limits": "the best for each doping"}, "structure": {"cell": {"a": 7.204, "c": 21.642}, "sites": [["Sb", "6c", 0, 0, 0.1666], ["Si", "6c", 0, 0, 0.4468], ["Te", "18f", -0.0001, 0.3321, 0.5904]], "relaxed_in": "r²SCAN+rVV10", "starting_structure": "a calculated one from the Open Quantum Materials Database"}, "ground_state": {"method": "r²SCAN+rVV10", "program": "our DFT code", "energy_above_hull_meV_per_atom": 0, "magnetic_order": "none"}, "notes_on_the_results": {"notes": ["Aligned by the mean electrostatic potential, HSE06's valence-band top lies 0.14 eV below r²SCAN+rVV10's, and its conduction-band bottom 0.08 eV above r²SCAN+rVV10's, whose gap is 0.71 eV with the supercell's settings. These values leave out spin–orbit coupling, which narrows the ground state's gap by 0.22 eV. The chemical potentials are bounded by the crystal's competing phases, calculated in our DFT code with r²SCAN+rVV10 at 0 K. Any lower form of its own formula is ignored.", "p-type limit: −0.52 eV, counted from the valence-band top into the gap, and so inside the band. Only with the Fermi level there would interstitial Sb (3+) and Te on Sb (+) cost nothing. This is in the growth that favours p-type doping most, with chemical potentials, counted from the elements at 0 K, of −0.36 eV for Sb, −0.15 eV for Si and −0.06 eV for Te, in equilibrium with solid Si₂Te₃ from our own calculations. The limit depends on how stable solid Si₂Te₃ really is, for which only a predicted structure was used.", "In that growth, with the Fermi level at the valence-band top, the formation energies, in the order in which the donors would pin it, are 1.57 eV for interstitial Sb (3+), 0.52 eV for Te on Sb (+), 2.48 eV for interstitial Te (4+), 3.18 eV for interstitial Si (4+), 2.40 eV for interstitial Te (3+, spin 1/2), 1.65 eV for interstitial Si (2+), 4.50 eV for the Si₂Te₆ vacancy (5+, spin 1/2), 2.16 eV for interstitial Sb (2+, spin 1/2), 2.17 eV for the Te vacancy (2+), 2.18 eV for Te on Si (2+), 1.10 eV for Sb on Si (+), 4.44 eV for the Si₂Te₆ vacancy (4+), 1.15 eV for Si on Sb (+), 2.35 eV for interstitial Te (2+), 4.95 eV for the Si₂Te₆ vacancy (3+, spin 1/2), 1.85 eV for the Te vacancy (+, spin 1/2), 2.44 eV for interstitial Sb (+), 2.63 eV for interstitial Si (+, spin 1/2), 2.69 eV for interstitial Te (+, spin 1/2), 5.61 eV for the Si₂Te₆ vacancy (2+, spin 1) and 5.87 eV for the Si₂Te₆ vacancy (+, spin 1/2). Where a defect costs more at a greater charge, by these energies it never takes that charge with the Fermi level in the gap. Interstitial Sb (3+) has 6 Te at 3.02 to 3.07 Å.", "n-type limit: not settled, since the whole cell rearranged around the Sb vacancy (5−), which might pin first. The structures that did settle put it at 0.40 eV or more, counted from the conduction-band bottom into the gap. With the Fermi level at that value, the Sb vacancy (3−) costs nothing. This is with chemical potentials, counted from the elements at 0 K, of 0.00 eV for Sb, −0.05 eV for Si and −0.21 eV for Te, in equilibrium with elemental Sb and solid Sb₂Te₃ from the Materials Project.", "In that growth, with the Fermi level at the conduction-band bottom, the formation energies, in the order in which the acceptors would pin it, are −1.20 eV for the Sb vacancy (3−), −0.38 eV for Sb on Te (−), −0.69 eV for the Si vacancy (2−), −1.02 eV for the Si vacancy (3−, spin 1/2), −1.21 eV for the Si vacancy (4−), −0.54 eV for the Te vacancy (3−, spin 1/2), 0.10 eV for Te on Sb (3−), 0.21 eV for Si on Te (4−), 0.26 eV for Sb on Si (3−), 0.48 eV for the Te vacancy (4−), 0.48 eV for Te on Sb (4−, spin 1/2), 0.61 eV for Te on Sb (5−), 0.31 eV for Si on Te (2−), 0.81 eV for Te on Si (4−), 0.62 eV for Si on Te (3−, spin 1/2), 0.45 eV for the Te vacancy (2−), 0.24 eV for Si on Sb (−), 0.89 eV for Te on Si (3−, spin 1/2), 0.40 eV for Sb on Si (−), 1.61 eV for interstitial Si (4−), 2.09 eV for interstitial Si (5−, spin 1/2), 0.98 eV for Te on Si (2−), 2.02 eV for interstitial Te (4−), 1.06 eV for Te on Sb (2−, spin 1/2), 1.63 eV for interstitial Sb (3−), 1.10 eV for interstitial Si (2−), 1.97 eV for interstitial Si (3−, spin 1/2), 2.17 eV for interstitial Te (3−, spin 1/2), 1.04 eV for Te on Sb (−), 2.13 eV for interstitial Sb (2−, spin 1/2), 1.17 eV for Si on Te (−, spin 1/2), 1.42 eV for Te on Si (−, spin 1/2), 3.01 eV for interstitial Te (2−), 1.63 eV for interstitial Si (−, spin 1/2), 1.91 eV for interstitial Sb (−) and 3.08 eV for interstitial Te (−, spin 1/2). Where a defect costs more at a greater charge, by these energies it never takes that charge with the Fermi level in the gap. For the Si₂Te₆ vacancy (2−), the Si₂Te₆ vacancy (4−), a lower form of interstitial Te (2−), Te on Sb (7−) and Te on Si (6−) there is only a rough estimate from PBEsol, by which each would pin the Fermi level later. Around the Sb vacancy (3−), its 6 nearest Te (at first 3.10 Å away) move about 0.05 Å inwards.", "The Sb vacancy (+), the Si vacancy (2+), the Si vacancy (+), the Te vacancy (4+), the Te vacancy (3+), interstitial Sb (5+), interstitial Sb (4+), interstitial Si (3+), Sb on Si (3+), Sb on Si (2+), Sb on Te (+), Si on Sb (3+), Si on Sb (2+), Si on Te (2+), Si on Te (+), Te on Sb (3+), Te on Sb (2+), Te on Si (4+), Te on Si (+), Te on Si (3+), the Sb vacancy (−) and the Si vacancy (−) are left out, since each doesn't hold that charge here, and takes electrons from the valence band or from distant atoms. Sb on Te (3−), Sb on Te (2−), Si on Sb (3−) and Si on Sb (2−) are left out, since each doesn't hold that charge here, and gives electrons to the conduction band or to distant atoms. Whether a defect holds a charge was tested only in PBEsol or r²SCAN, so a state that is left out might be held with the Fermi level between r²SCAN's band edge and HSE06's. The p-type limit lies beyond r²SCAN's own band edge, so such a state could pin the Fermi level sooner. A hole or an electron in a wide orbital that is made of a band's own states is taken to move with that band's edge from r²SCAN to HSE06. The formation energies above include that change, which is 0.28 eV for the Te vacancy (2+), 0.14 eV for the Te vacancy (+, spin 1/2), 0.28 eV for interstitial Si (4+), 0.08 eV for interstitial Si (+, spin 1/2), 0.28 eV for Si on Sb (+), 0.28 eV for Te on Si (2+), 0.08 eV for interstitial Si (5−, spin 1/2), 0.08 eV for interstitial Te (−, spin 1/2), 0.08 eV for interstitial Te (3−, spin 1/2), 0.14 eV for Si on Te (−, spin 1/2) and 0.14 eV for Te on Sb (2−, spin 1/2)."]}, "run_times": {"this_property": ["Our DFT code, r²SCAN single point, 2 runs (10 atoms): 11 s (32 k-points) and 14 s (5×5×5 k-mesh) on 4 vCPUs (Intel Xeon).", "Our DFT code, r²SCAN single point with band energies, 5 runs (10 atoms): from 12 s (4×4×4 k-mesh, bands at 4 k-points) to 41 s (81 k-points, bands at 90 k-points) on 4 vCPUs (Intel Xeon), summing to 1.7 min.", "Our DFT code, HSE06 single point with band energies (10 atoms, 4×4×4 k-mesh, bands at 2 k-points): 79 s on 16 vCPUs (AMD EPYC).", "Our DFT code, r²SCAN DFPT Γ-point phonons, permittivity and Born charges with their ground state (10 atoms, 5×5×5 k-mesh, further k-points of its own for the field's response): 8.8 min on 4 vCPUs (Intel Xeon 6975P-C).", "pydefect, finite-size charge corrections, 245 runs: 2 to 3 s each on 4 vCPUs (AMD EPYC), summing to 10 min.", "Its runs, timed or not, include those on the perfect crystal, and any on an element, but not those behind its hull of competing phases."]}}